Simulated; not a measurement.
{"formula": "C6H5AsN2S2", "space_group": "P-1", "property": "refractive index and optical absorption", "method": {"name": "r²SCAN+rVV10 by independent particles, moved to HSE06's gap, without excitons, local fields, phonons or spin–orbit coupling", "program": "dft", "known_error": "In our tests on three crystals of molecules or rare-gas atoms the refractive index was 6 to 9% too high, partly because their relaxed cells are denser than the measured ones."}, "notes": ["Local fields, which are strong in a molecule or a molecular ion, would lower the index most along its bonds, and can halve the birefringence.", "The onsets rest on HSE06's gap, which is too narrow in such crystals, and leave out excitons, which lower a real edge and so take back much of that error, or reverse it. In our two tests, that gap lay 0.3 and 0.4 eV above the measured edge of absorption.", "Coordinates of k are in the reciprocal axes of the conventional cell."], "caution": "The crystal's structure or ground state is in some doubt; see the notes after the results.", "values": {"refractive_index_at_long_wavelengths": 2.06, "electronic_permittivity": 4.22, "refractive_index_at_589_nm": 2.26, "refractive_index_at_589_nm_by_polarisation": {"at 33° from c": 2.04, "at 45° from b": 2.13, "at 48° from a": 2.56}, "birefringence_at_long_wavelengths": 0.274, "birefringence_at_589_nm": 0.523, "abbe_number": null, "onset_of_direct_absorption_at_1_per_μm_eV": 2.28, "onset_above_band_gap_eV": 0.08, "onset_of_direct_absorption_at_10_per_μm_eV": 2.55, "direct_absorption_at_589_nm_per_μm": 0, "efficiency_of_an_ideal_solar_cell_0.5_μm_thick_by_direct_absorption_percent": 16.4}, "structure": {"cell": {"a": 5.029, "b": 8.313, "c": 9.779, "alpha": 101.22, "beta": 92.08, "gamma": 94.59}, "sites": [["C", "2i", 0.0796, 0.4898, 0.1758], ["C", "2i", 0.0835, 0.7298, 0.3603], ["C", "2i", 0.1313, 0.3448, 0.5822], ["C", "2i", 0.1357, 0.5844, 0.7669], ["C", "2i", 0.1877, 0.6478, 0.2385], ["C", "2i", 0.2418, 0.5014, 0.6466], ["H", "2i", 0.1614, 0.4241, 0.0818], ["H", "2i", 0.1713, 0.8512, 0.4114], ["H", "2i", 0.2112, 0.2807, 0.4872], ["H", "2i", 0.2192, 0.707, 0.816], ["H", "2i", 0.4091, 0.5608, 0.603], ["As", "2i", 0.4696, 0.7472, 0.1397], ["N", "2i", 0.255, 0.8872, 0.0658], ["N", "2i", 0.4335, 0.1088, 0.2831], ["S", "2i", 0.2369, 0.0628, 0.1513], ["S", "2i", 0.3627, 0.0299, 0.6859]], "relaxed_in": "r²SCAN+rVV10", "starting_structure": "a measured one from the Crystallography Open Database"}, "ground_state": {"method": "r²SCAN+rVV10", "program": "dft", "energy_above_hull_meV_per_atom": 341, "magnetic_order": "none"}, "notes_on_the_results": {"notes": ["Every transition is moved up by 0.70 eV, which makes the least direct gap 2.23 eV, as in HSE06. The band gap in HSE06 is 2.20 eV, and without phonons nothing is absorbed between the two.", "The transition across r²SCAN+rVV10's least direct gap, at the zone-boundary point k = (0.5, 0, 0), is forbidden or nearly so: its Kane energy 2|p|²/m is under 0.01 eV. The first transition at that point whose mean Kane energy is 1 eV or more lies 2.56 eV higher.", "Some polarisation reaches 1 per μm at 2.26 eV, and at 3.30 eV all of them do, a spread of 1.04 eV. The first polarisation lies at 38° from a and the last at 6° from b, 85° apart.", "Up to 9 eV, the mean ε₂, smoothed by 0.1 eV, has peaks of 1.8 at 2.7 eV and 6.3 at 6.0 eV.", "The mean index rises by 0.2633 from 656 to 486 nm, for an Abbe number of 4.8, which doesn't count, since the crystal absorbs at or near those wavelengths.", "Sunlight (AM1.5G) offers 10.6 mA/cm² above the band gap of 2.20 eV, of which a film 500 nm thick on a mirror, with no reflection at its front, absorbs 9.4. With only the radiative loss of a perfect absorber with that gap, a film's efficiency would be 16.4%.", "The remaining notes are on the crystal's structure and ground state.", "In our tests on crystals of molecules, so narrow a gap in r²SCAN+rVV10 was typically 25 to 40% narrower than HSE06's, which may itself be too narrow."]}, "run_times": {"this_property": ["HSE06 single point with band energies (32 atoms, 30 k-points, bands at 6 k-points): 25 s on 32 vCPUs (Intel Xeon).", "r²SCAN+rVV10 single point with independent-particle optics (32 atoms, 48 k-points, 24-point k-mesh for the optics, 155 bands, k·p interpolation between the k-points): 28 s on 16 vCPUs (AMD EPYC).", "r²SCAN+rVV10 single point with independent-particle optics (32 atoms, 48 k-points, 1 k-point for the optics, 44 empty bands): 17 s on 16 vCPUs (AMD EPYC).", "Together these used 25 vCPU-minutes."]}}